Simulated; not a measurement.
{"material": "amorphous Al₉₂Si₈ oxide", "family": "amorphous high-κ oxides", "design": {"base": "Al", "second": "Si", "second_percent": 8, "third": null, "third_percent": 0, "fourth": null, "fourth_percent": 0, "nitrogen": 0}, "nominal_atomic_percent": {"Al": 36.22, "O": 60.63, "Si": 3.15}, "method": "One cell of this glass, which learned potentials quenched from the melt and DFT then relaxed. One cell's values scatter about the glass's. Springs kept the hot anions from pairing. So fast a quench leaves more disorder than a real glass has, and the composition may really crystallise or unmix. VASP then calculated the cells in r²SCAN+rVV10 at one k-point, without spin. A cell counts as relaxed if no force is over 0.15 eV/Å. A learned potential proposes how the ions follow a strain or a field, and directions in which it slides are pinned. That can leave one cell's modulus a fifth too high. The moduli are Voigt's averages, an upper bound. Neighbours are counted within 1.32 times the cation's usual distance to its three nearest anions, and their means are over the cations. The mean bond length averages each kind of bond's median. The formation energy is from the elements' crystals and molecules, whose runs had their own cutoff and k-meshes, with no correction. The electrons' responses are plain r²SCAN's. The spectrum is of independent electrons on a finer mesh, with the empty bands raised by HSE06's shift. Tauc's line is fitted where α is 30,000 to 200,000 per cm, and no gap is given where it ends well below the cells' lowest transitions. The index is at 633 nm, from ε∞ in a finite field, with that spectrum's dispersion.", "check_against_measurements": {"summary": "Against measurements on dense films and bulk glasses of oxides and oxynitrides, this method's mean error, and its root-mean-square error in a change, were: density 1% low and 5% (45 cases); Young's modulus 18% low and 21% (29 cases); index 1% high and 3% (34 cases); dielectric constant κ 3% low and 37% (76 cases); Tauc gap 13% low and 23% (31 cases, and 1 with no value). Over amorphous materials of all sorts, they were 1% high and 2% for 50 bond lengths, and 1% high and 13% for 53 coordination numbers. No formation energy or thermal conductivity was compared.", "properties": {"density": {"bar": "met", "least_change_taken_as_resolved": "12%"}, "Young's modulus": {"bar": "missed, with an error in a change of 21% (23% among films), against a bar of 11% and 64% for predicting no change", "least_change_taken_as_resolved": "26%"}, "refractive index": {"bar": "missed, with an error in a change of 4.1% among films, against a bar of 3.5% and 19% for predicting no change", "least_change_taken_as_resolved": "7%"}, "dielectric constant κ": {"bar": "missed, with an error in a change of 37% (45% among films), against a bar of 15% and 90% for predicting no change", "least_change_taken_as_resolved": "57%"}, "Tauc gap": {"bar": "missed, with an error in a change of 23%, against a bar of 9% and 39% for predicting no change", "least_change_taken_as_resolved": "26%"}, "mean bond length": {"bar": "missed, with an error in a change of 2.7% among films, against a bar of 2% and 22% for predicting no change", "least_change_taken_as_resolved": "4%"}, "mean coordination number": {"bar": "missed, with an error in a change of 13% (15% among films), against a bar of 10% and 69% for predicting no change", "least_change_taken_as_resolved": "17%"}}}, "atoms_in_the_cell": {"Al": 36, "O": 60, "Si": 3}, "density_g_per_cm3": 3.252, "youngs_modulus_gpa": 183.639, "mean_coordination": 4.641, "mean_bond_length_angstrom": 1.808, "formation_energy_ev_per_atom": -3.221, "static_dielectric_constant": 8.696, "refractive_index": 1.684, "tauc_gap_ev": 5.704, "bulk_modulus_gpa": 130.998, "shear_modulus_gpa": 72.506, "electronic_dielectric_constant": 2.796, "hse06_gap_between_levels_at_gamma_ev": 5.356, "failures": [], "structure_from_the_learned_potential": {"cubic_cell_side_angstrom": 10.105, "positions_angstrom": {"Al": [[3.037, 8.644, 0.295], [9.542, 0.476, 7.504], [7.948, 6.009, 4.561], [7.573, 2.246, 9.336], [8.633, 8.545, 4.823], [4.622, 2.933, 9.751], [0.216, 3.785, 8.941], [7.9, 9.373, 9.982], [3.334, 4.726, 7.316], [3.592, 0.734, 2.825], [7.451, 0.758, 5.499], [2.046, 2.629, 4.208], [1.656, 2.183, 6.862], [1.824, 1.299, 9.981], [7.963, 7.154, 1.598], [6.71, 7.839, 7.147], [4.194, 7.453, 7.734], [6.091, 4.829, 8.228], [2.563, 9.758, 7.732], [3.823, 3.964, 2.011], [4.899, 6.705, 2.172], [9.101, 2.099, 1.408], [4.457, 1.338, 5.718], [7.085, 4.479, 1.292], [2.941, 5.676, 4.483], [6.289, 9.404, 2.776], [2.624, 5.976, 10.086], [4.205, 8.44, 4.724], [5.653, 4.294, 5.261], [9.182, 2.998, 3.923], [6.082, 2.415, 2.921], [8.318, 3.367, 6.579], [0.232, 8.25, 9.362], [1.127, 7.667, 3.38], [5.402, 0.258, 8.15], [0.642, 4.521, 5.845]], "O": [[2.6, 8.289, 6.714], [6.417, 6.123, 1.496], [6.516, 5.206, 4.111], [0.631, 1.188, 1.164], [1.546, 6.091, 5.939], [8.376, 1.919, 7.706], [3.16, 6.15, 8.331], [0.23, 7.685, 7.681], [9.398, 9.764, 9.006], [7.983, 2.38, 5.119], [9.134, 4.692, 4.866], [2.994, 2.316, 5.666], [3.848, 7.098, 0.836], [4.124, 8.873, 8.805], [8.719, 9.831, 6.14], [4.146, 5.165, 5.778], [8.416, 7.302, 3.411], [1.873, 9.75, 9.362], [6.006, 0.768, 6.448], [7.911, 1.012, 0.521], [1.629, 7.478, 0.016], [5.406, 2.664, 4.587], [7.024, 8.739, 1.368], [5.855, 6.553, 8.067], [8.871, 7.784, 0.177], [1.828, 4.367, 4.34], [3.813, 0.818, 7.401], [0.46, 2.668, 5.376], [9.542, 4.34, 7.412], [1.14, 0.465, 6.923], [8.694, 5.419, 1.463], [3.092, 9.626, 1.717], [9.068, 3.122, 10.037], [3.299, 2.567, 2.886], [2.793, 7.462, 4.118], [3.501, 4.46, 0.387], [7.351, 9.7, 4.148], [3.398, 1.853, 0.168], [4.591, 3.866, 8.174], [5.461, 0.83, 2.524], [5.254, 8.039, 3.316], [7.818, 7.272, 5.888], [5.098, 8.089, 6.267], [5.474, 3.434, 1.574], [6.804, 9.151, 8.415], [9.348, 1.286, 3.112], [1.771, 0.917, 3.614], [0.105, 3.558, 2.416], [0.332, 8.079, 5.007], [1.819, 3.954, 7.217], [6.812, 4.036, 9.614], [4.042, 0.062, 4.522], [3.985, 5.39, 3.019], [1.067, 2.232, 8.677], [5.853, 1.685, 9.131], [7.723, 3.07, 2.462], [6.768, 4.243, 6.704], [0.926, 6.17, 2.492], [0.388, 8.997, 2.555], [0.916, 4.905, 0.138]], "Si": [[1.13, 7.577, 6.393], [0.584, 0.462, 2.645], [0.163, 5.022, 1.649]]}}, "structure_relaxed_by_dft": {"cubic_cell_side_angstrom": 10.096, "positions_angstrom": {"Al": [[3.031, 8.636, 0.294], [9.534, 0.476, 7.501], [7.942, 6.002, 4.556], [7.57, 2.246, 9.33], [8.628, 8.537, 4.814], [4.613, 2.931, 9.742], [0.221, 3.785, 8.927], [7.891, 9.362, 9.972], [3.326, 4.721, 7.314], [3.59, 0.736, 2.818], [7.445, 0.758, 5.493], [2.044, 2.624, 4.206], [1.658, 2.176, 6.857], [1.815, 1.29, 9.973], [7.958, 7.147, 1.597], [6.71, 7.835, 7.138], [4.197, 7.448, 7.733], [6.09, 4.827, 8.227], [2.564, 9.75, 7.725], [3.817, 3.957, 2.008], [4.897, 6.701, 2.168], [9.095, 2.101, 1.405], [4.457, 1.341, 5.714], [7.083, 4.478, 1.293], [2.937, 5.67, 4.476], [6.282, 9.398, 2.771], [2.624, 5.975, 10.076], [4.199, 8.435, 4.723], [5.646, 4.288, 5.257], [9.173, 2.999, 3.916], [6.079, 2.418, 2.923], [8.304, 3.363, 6.573], [0.23, 8.243, 9.355], [1.131, 7.659, 3.372], [5.397, 0.262, 8.147], [0.639, 4.516, 5.841]], "O": [[2.601, 8.284, 6.705], [6.415, 6.12, 1.495], [6.514, 5.192, 4.106], [0.63, 1.189, 1.166], [1.545, 6.08, 5.937], [8.369, 1.915, 7.698], [3.158, 6.148, 8.32], [0.228, 7.675, 7.675], [9.391, 9.754, 9.001], [7.979, 2.378, 5.113], [9.128, 4.69, 4.857], [2.994, 2.317, 5.663], [3.852, 7.098, 0.83], [4.117, 8.876, 8.796], [8.712, 9.821, 6.136], [4.14, 5.155, 5.775], [8.405, 7.294, 3.405], [1.864, 9.735, 9.35], [6.001, 0.763, 6.444], [7.911, 1.011, 0.519], [1.625, 7.469, 0.014], [5.403, 2.657, 4.589], [7.015, 8.731, 1.363], [5.855, 6.549, 8.06], [8.865, 7.769, 0.177], [1.826, 4.358, 4.338], [3.809, 0.825, 7.397], [0.46, 2.664, 5.376], [9.526, 4.337, 7.4], [1.139, 0.459, 6.913], [8.691, 5.414, 1.462], [3.078, 9.621, 1.714], [9.066, 3.123, 10.025], [3.298, 2.562, 2.887], [2.788, 7.456, 4.119], [3.497, 4.463, 0.388], [7.343, 9.691, 4.144], [3.384, 1.858, 0.171], [4.588, 3.864, 8.171], [5.457, 0.834, 2.515], [5.242, 8.037, 3.31], [7.813, 7.262, 5.879], [5.098, 8.082, 6.258], [5.469, 3.43, 1.571], [6.795, 9.144, 8.41], [9.336, 1.291, 3.111], [1.767, 0.916, 3.618], [0.11, 3.549, 2.413], [0.331, 8.071, 4.998], [1.81, 3.948, 7.227], [6.814, 4.032, 9.609], [4.04, 0.065, 4.517], [3.982, 5.387, 3.015], [1.054, 2.216, 8.668], [5.848, 1.685, 9.13], [7.718, 3.075, 2.458], [6.756, 4.235, 6.698], [0.94, 6.161, 2.487], [0.38, 8.985, 2.551], [0.921, 4.897, 0.135]], "Si": [[1.128, 7.571, 6.385], [0.58, 0.46, 2.647], [0.17, 5.015, 1.645]]}}, "run_times": ["melt and quench on the learned potential PET-MAD-S 1.6 (with VASP's single points, to correct its pressure), 6 runs (99 to 102 atoms): 4,738 to 6,666 s each on 4 vCPUs (AMD EPYC, Intel Xeon).", "r²SCAN+rVV10 relaxation in VASP, 6 runs (99 to 102 atoms): 157 to 335 s each on 16 vCPUs (AMD EPYC, Intel Xeon).", "r²SCAN response to a field in VASP, 4 runs (99 atoms): 438 to 477 s each on 16 vCPUs (AMD EPYC, Intel Xeon).", "r²SCAN+rVV10 force constants in VASP, 4 runs (99 atoms): 387 to 572 s each on 16 vCPUs (AMD EPYC).", "r²SCAN+rVV10 elastic constants in VASP, 6 runs (99 to 102 atoms): 466 to 817 s each on 16 vCPUs (AMD EPYC, Intel Xeon).", "HSE06 levels in VASP, 4 runs (99 atoms): 70 to 92 s each on 16 vCPUs (AMD EPYC, Intel Xeon).", "r²SCAN optical spectrum in VASP, 4 runs (99 atoms): 223 to 853 s each on 16 vCPUs (AMD EPYC, Intel Xeon)."]}